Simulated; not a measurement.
{"formula": "CrNiP2", "space_group": "Pmc2_1", "property": "band gap", "method": {"name": "HSE06, without phonons or spin–orbit coupling", "program": "dft", "known_error": "In our tests HSE06 closed several narrow gaps, of up to 0.3 eV, and an optical one of 0.75 eV. A zero can also be false where the real crystal has a lower symmetry."}, "notes": ["The run keeps the crystal's symmetry, so it could miss a gap that needs orbitals or charges to order.", "The remaining notes are on the crystal's structure and ground state.", "r²SCAN puts the magnetic metals Cr, Fe and Co too low in energy beside many of their compounds, so one that has been made can seem unstable, most of all where that element is among its competing phases.", "r²SCAN can give a metal moments that are too large, or that the real one lacks, and can choose the wrong order."], "structure": {"cell": {"a": 3.235, "b": 5.792, "c": 5.249}, "sites": [["Cr", "2a", 0, 0.0526, 0], ["Ni", "2b", 0.5, 0.4509, 0.001], ["P", "2a", 0, 0.3227, 0.3146], ["P", "2b", 0.5, 0.1822, 0.6889]], "relaxed_in": "r²SCAN", "starting_structure": "a calculated one, made by putting other elements into a structure from the Materials Project or the Crystallography Open Database and relaxing it with the learned potential PET-OMat"}, "values": {"band_gap_eV": 0.0}, "ground_state": {"method": "r²SCAN", "program": "dft", "energy_above_hull_meV_per_atom": 44, "band_gap_eV": 0.0, "magnetic_order": "antiferromagnetic"}, "run_times": {"this_property": ["HSE06 single point with band energies (16 atoms, 90 k-points, bands at 15 k-points, spin-polarised): 1.9 min on 16 vCPUs (AMD EPYC).", "HSE06 single point (16 atoms, 90 k-points, spin-polarised): 73 s on 16 vCPUs (AMD EPYC).", "Together these used 50 vCPU-minutes."]}}